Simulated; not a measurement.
{"formula": "HgIn2Te4", "space_group": "I-42m", "property": "the elastic constants, and the bulk, shear and Young's moduli", "method": {"name": "small strains, starting from the crystal as relaxed in vdW-DF3-opt2", "program": "VASP 6.6.1", "run_in": "vdW-DF3-opt2", "as_run": ["VASP strained the relaxed crystal, in vdW-DF3-opt2."], "in_general": "The cell is strained slightly along each independent direction, its atoms are relaxed, and the elastic constants are read from the stresses, in the ground state's own method and magnetic order. The moduli are Hill's means for a dense polycrystal at 0 K. They say how a perfect crystal gives at first, and nothing of when it yields or breaks. Our DFT code, VASP or ABINIT gives the forces and stresses, and our own scripts fit the constants to them. Outside our DFT code they also relax the atoms, and they correct VASP's stress for its cutoff.", "caveats": ["Two orderings of Hg and In have been reported. This is the one in I-42m, and the one in I-4 is calculated apart."]}, "notes": ["VASP strained the relaxed crystal, in vdW-DF3-opt2."], "structure": {"cell": {"a": 6.232, "c": 12.643}, "sites": [["Hg", "2a", 0, 0, 0], ["In", "4d", 0, 0.5, 0.25], ["Te", "8i", 0.2841, 0.2841, 0.1108]], "relaxed_in": "vdW-DF3-opt2", "starting_structure": "a guess, made by ordering Hg and In as in a defect stannite, in the cell of an entry of the Crystallography Open Database"}, "values": {"bulk_modulus_in_GPa": 28, "shear_modulus_in_GPa": 14, "Young's_modulus_in_GPa": 36}, "notes_on_the_results": {"notes": ["Elastic constants in GPa (atoms relaxed under strains of about 1%, x along a and y in the plane of a and b): C₁₁ = 40.3, C₁₂ = 26.4, C₁₃ = 20.9, C₃₃ = 38.0, C₄₄ = 17.9, C₆₆ = 23.8.", "A polycrystal, by Hill's mean: bulk modulus 28.2 GPa, shear modulus 13.9 GPa, Young's modulus 35.8 GPa, Poisson's ratio 0.29."]}, "run_times": {"this_calculation": ["The learned potential PET-OMat, finite-difference Hessian to precondition DFT's relaxation, 4 runs (7 atoms): 10 to 11 s each on 4 vCPUs (AMD EPYC), summing to 42 s.", "VASP, vdW-DF3-opt2 relaxation in a fixed cell for the elastic constants, 4 runs (7 atoms, 11×11×11 k-mesh): from 12 min to 48 min (both of those: 3 steps) on 16 vCPUs, summing to 89 min.", "Together these used 24 vCPU-hours."]}}